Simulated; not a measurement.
{"formula": "Ag5SbS4", "space_group": "Cmc2_1", "property": "relaxed structure and ground state", "method": {"name": "BEEF-vdW", "program": "VASP 6.6.1", "in_general": "The crystal is relaxed with density functional theory in VASP, a plane-wave PAW code, using BEEF-vdW, a nonlocal van der Waals functional that was trained on molecules, solids and surfaces, with spin. DFT starts from a learned potential's guess (PET-MAD or PET-OMat) where that lies near the starting structure, and from the starting structure too where the guess goes far. A few collinear magnetic orders are tried wherever a moment survives, and the relaxation keeps the starting symmetry unless such an order lowers it. All this is at 0 K, for perfectly ordered crystals, without zero-point energy, spin–orbit coupling or a Hubbard U. VASP gives the energies, forces and stresses, and our own optimiser moves the atoms and the cell, with the stress corrected for the finite cutoff."}, "values": {"volume_Å3_per_atom": 22.93, "density_g_per_cm3": 5.72, "formation_energy_eV_per_atom": -0.125, "band_gap_eV": 0.78, "least_direct_gap_eV": 0.81, "magnetic_order": "none"}, "structure": {"cell": {"a": 7.907, "b": 12.652, "c": 9.169}, "sites": [["Ag", "4a", 0, 0.1376, 0], ["Ag", "8b", 0.1937, 0.0681, 0.3472], ["Ag", "8b", 0.1862, 0.383, 0.1642], ["Sb", "4a", 0, 0.3285, 0.556], ["S", "4a", 0, 0.0212, 0.6625], ["S", "4a", 0, 0.4815, 0.974], ["S", "8b", 0.2329, 0.2714, 0.3943]], "relaxed_in": "BEEF-vdW", "starting_structure": "a measured one from the Crystallography Open Database", "before_relaxation": {"space_group": "Cmc2_1", "cell": {"a": 7.833, "b": 12.458, "c": 8.527}, "sites": [["Ag", "4a", 0, 0.1451, 0], ["Ag", "8b", 0.1861, 0.0648, 0.3393], ["Ag", "8b", 0.1856, 0.3769, 0.1554], ["Sb", "4a", 0, 0.3309, 0.5687], ["S", "4a", 0, 0.0276, 0.6461], ["S", "4a", 0, 0.4858, 0.964], ["S", "8b", 0.2294, 0.267, 0.4008]]}}, "measured": ["Measured at an unlisted temperature: a = 7.833 Å, b = 12.458 Å and c = 8.527 Å (Leitl et al., Mineralogical Magazine, 2009; COD 9013429). The relaxed volume is 10.2% larger. In the measured cell, the relaxed fractional coordinates put every atom within 0.15 Å of its measured place."], "notes_on_the_results": {"notes": ["Relaxed Ag₅SbS₄: space group Cmc2_1, 20 atoms in the primitive cell, 22.93 Å³ per atom, 5.72 g/cm³", "Neighbours: Ag1 has 3 S (1 at 2.50 and 2 at 2.59 Å) [AgS₃ trigonal plane]. Ag2 has 4 S (3 at 2.55 to 2.76 and 1 at 3.33 Å) and 4 Ag at 3.03 to 3.33 Å [1 more S at 3.82 Å]. Ag3 has 4 S (3 at 2.57 to 2.76 and 1 at 3.22 Å) and 3 Ag (1 at 2.95, 1 at 3.03 and 1 at 3.12 Å) [AgS₄, with angles of 84 to 154°; 1 more S at 3.63 Å]. Sb has 3 S (2 at 2.47 and 1 at 2.52 Å) [SbS₃ trigonal pyramid]. S1 has 7 Ag (5 at 2.50 to 2.76 and 2 at 3.33 Å). S2 has 1 Sb at 2.52 Å and 4 Ag (2 at 2.60 and 2 at 2.76 Å). S3 has 1 Sb at 2.47 Å and 4 Ag (3 at 2.57 to 2.63 and 1 at 3.22 Å). The shortest Ag–Sb distance is 3.78 Å.", "Formation energy: −0.125 eV per atom, from fcc Ag (space group Fm-3m), rhombohedral Sb (space group R-3m) and orthorhombic S₈ (space group Fddd).", "Magnetism: no moments survive from a start with parallel spins.", "Band gap (BEEF-vdW): 0.78 eV, indirect, from a point near k = (0, 0.33, 0) to Γ. At their nearest, the two edges' k-points lie 0.17 Å⁻¹ apart. The least direct gap is 0.81 eV, at Γ. Here k is in the reciprocal axes of the conventional cell."]}, "run_times": {"this_calculation": ["VASP, BEEF-vdW single point, 3 runs (20 atoms): from 2.8 min (16 k-points, spin-polarised, light settings) to 5.3 min (48 k-points) on 32 vCPUs (AMD EPYC), summing to 12 min.", "The learned potential PET-OMat, finite-difference Hessian to precondition DFT's relaxation (20 atoms): 13 s on 4 vCPUs (Intel Xeon).", "VASP, BEEF-vdW relaxation (20 atoms, 36 k-points, 4 steps): 10 min on 32 vCPUs (AMD EPYC).", "VASP, BEEF-vdW single point with band energies (20 atoms, 48 k-points, bands at 75 k-points): 15 min on 32 vCPUs (AMD EPYC).", "Together these used 20 vCPU-hours."]}}